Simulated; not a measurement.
{"formula": "In4P6N12S", "space_group": "Cm", "property": "electronic permittivity and Born charges", "method": {"name": "HSE06 perturbation theory, with the ions held, on the structure from r²SCAN", "program": "dft", "known_error": "In our tests of HSE06 on 19 crystals without moments, the electronic permittivity was typically 2% from the measured one, and at worst 35% too low."}, "notes": ["The indices and the reflectance, at normal incidence, hold well below the gap and above the vibrations, and the polarisability is by Clausius and Mossotti's relation. A single permittivity is a mean over directions, and the single index and the reflectance follow from the mean electronic permittivity. The principal indices are listed lowest first, and the birefringence is their spread.", "Tensors have x along a and y in the plane of a and b, and a Born tensor is that of the atom at its site's listed position, with a row for each direction of the field. An element's sites are numbered in the structure's order.", "The structure's stability wasn't tested in HSE06."], "caution": "Some of these results are doubtful; see the notes after them.", "values": {"electronic_permittivity": 5.23, "refractive_index": 2.29, "principal_refractive_indices": [2.25, 2.266, 2.346], "birefringence": 0.096, "reflectance_below_the_gap": 0.153, "electronic_polarisability_Å3_per_formula_unit": 43.4, "electronic_permittivity_tensor": [[5.14, 0, 0], [0, 5.06, 0], [0, 0, 5.5]], "born_charges_e": [{"site": "In1", "mean": 2.31, "tensor": [[3.25, 0, -0.18], [0, 1.66, 0], [-0.53, 0, 2.01]]}, {"site": "In2", "mean": 2.18, "tensor": [[1.64, 0, 0.03], [0, 1.58, 0], [0.34, 0, 3.31]]}, {"site": "In3", "mean": 3.26, "tensor": [[3.13, 0.14, -0.01], [0.03, 3.53, -0.17], [-0.09, 0.01, 3.12]]}, {"site": "P1", "mean": 4.16, "tensor": [[4.1, -0.27, 0.05], [-0.07, 4.29, -0.35], [0.74, -0.14, 4.09]]}, {"site": "P2", "mean": 4.26, "tensor": [[4.3, -0.02, -0.16], [-0.28, 4.32, -0.08], [-0.31, -0.38, 4.14]]}, {"site": "P3", "mean": 4.05, "tensor": [[4.4, -0.15, -0.02], [0.42, 4.01, -0.45], [-0.08, 0.18, 3.75]]}, {"site": "N1", "mean": -3.05, "tensor": [[-3.15, 0, 0.15], [0, -4.23, 0], [0.64, 0, -1.77]]}, {"site": "N2", "mean": -2.8, "tensor": [[-2.75, 0, 0.08], [0, -4.01, 0], [-0.27, 0, -1.66]]}, {"site": "N3", "mean": -2.82, "tensor": [[-2.68, 0.01, 0.1], [-0.06, -1.87, 0.1], [-0.01, -0.07, -3.9]]}, {"site": "N4", "mean": -2.81, "tensor": [[-2.95, 0.69, -0.54], [0.82, -2.76, 0.09], [-0.69, 0.16, -2.72]]}, {"site": "N5", "mean": -2.95, "tensor": [[-2.94, 0.82, -0.83], [0.74, -2.68, 0.16], [-0.99, -0.28, -3.23]]}, {"site": "N6", "mean": -2.98, "tensor": [[-2.87, -0.79, 0.67], [-0.86, -2.97, 0.11], [0.68, -0.27, -3.1]]}, {"site": "N7", "mean": -2.75, "tensor": [[-2.92, 0.85, 0.67], [0.81, -2.59, -0.06], [0.63, -0.08, -2.72]]}, {"site": "S", "mean": -1.48, "tensor": [[-2.15, 0, 0.04], [0, -1.54, 0], [0.05, 0, -0.76]]}]}, "structure": {"cell": {"a": 8.761, "b": 11.807, "c": 7.432, "beta": 126.12}, "sites": [["In", "2a", 0, 0, 0], ["In", "2a", 0.2302, 0, 0.534], ["In", "4b", 0.2799, 0.3238, 0.2581], ["P", "4b", 0.0848, 0.3749, 0.4992], ["P", "4b", 0.3357, 0.1283, -0.0034], ["P", "4b", 0.4539, 0.2558, 0.7496], ["N", "2a", 0.2679, 0, 0.9666], ["N", "2a", 0.5191, 0, 0.5138], ["N", "4b", 0.0229, 0.337, 0.249], ["N", "4b", 0.1683, 0.211, 0.9675], ["N", "4b", 0.3134, 0.3643, 0.6621], ["N", "4b", 0.379, 0.1533, 0.8181], ["N", "4b", 0.4609, 0.2173, 0.5388], ["S", "2a", 0.7154, 0, 0.0677]], "relaxed_in": "r²SCAN", "starting_structure": "a guess, made by putting other elements into another crystal's structure, and relaxing or resizing it with learned potentials"}, "ground_state": {"method": "r²SCAN", "program": "dft", "energy_above_hull_meV_per_atom": 80, "magnetic_order": "none"}, "notes_on_the_results": {"notes": ["Where the gap without exact exchange is narrow or closed, as it is here, HSE06's electronic permittivity can be far off.", "The remaining notes are on the crystal's structure and ground state.", "At its size, the gap in r²SCAN is typically 20 to 40% too narrow, by our tests, and can be under half the real one."]}, "run_times": {"this_property": ["HSE06 single point (23 atoms, 3×3×3 k-mesh): 18 s on 16 vCPUs (AMD EPYC).", "HSE06 DFPT permittivity and Born charges with their ground state (23 atoms, 3×3×3 k-mesh, further k-points of its own for the field's response): 1.7 min on 32 vCPUs (AMD EPYC).", "Together these used 59 vCPU-minutes."]}}